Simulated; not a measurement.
{"formula": "NaUBrCl4", "space_group": "C2/m", "property": "magnetic ground state among collinear orders", "method": {"name": "r²SCAN+U (U = 1 eV on uranium)", "program": "dft", "known_error": "On oxides and halides of Ce and uranium we have tested it on only two measured magnets, which are too few to give its error."}, "notes": ["The moments are spins alone, and a site's is that within a sphere whose radius is about 0.4 of its atom's shortest bond.", "A label such as Cl3 counts that element's sites, in the structure's order.", "The values with spin–orbit coupling rest on a further run, with no atom moved and the spins started along c. All the others leave it out. A small change in an actinide's spin doesn't show that the coupling matters little.", "The moments on uranium are the spins alone, without the orbital moment, which opposes the spin and is usually as large or larger. The real moments on uranium, and their order, may be quite different, or they may vanish.", "In our tests on UO₂, CeO₂ and CeF₃, the gap in r²SCAN+U was about 1 to 3 eV too narrow (against the measured gaps in Chen and Kaltsoyannis, J. Phys. Chem. C 126, 11426, 2022; Lukens et al., Chemical Science, 2023; and Itoh et al., Journal of Luminescence, 2009).", "With spin–orbit coupling a gap in r²SCAN+U is usually too narrow, so it needn't be nearer the real one than the gap without."], "caution": "Some of these results are doubtful; see the notes after them.", "structure": {"cell": {"a": 12.186, "b": 8.989, "c": 9.944, "beta": 111.1}, "sites": [["Na", "4i", 0.1141, 0, 0.3865], ["U", "4i", 0.3603, 0, 0.7885], ["Br", "4i", 0.3821, 0, 0.0863], ["Cl", "4i", 0.1266, 0, 0.6749], ["Cl", "4i", 0.3588, 0, 0.5292], ["Cl", "8j", 0.1321, 0.2134, 0.1996]], "relaxed_in": "r²SCAN+U (U = 1 eV on uranium)", "starting_structure": "a calculated one from the Alexandria database"}, "values": {"magnetic_order": "ferromagnetic", "kind_of_order_is_decided_in_this_method": false, "net_moment_μB_per_formula_unit": 2.0, "magnetisation_T": 0.092, "site_moments_μB": {"U": 1.86, "Cl3": -0.03}, "with_spin_orbit": {"sizes_of_spin_moments_μB": {"U": 1.76}, "net_spin_moment_μB_per_formula_unit": 1.91}, "without_it_on_the_same_k_points": {"sizes_of_spin_moments_μB": {"U": 1.86}, "net_spin_moment_μB_per_formula_unit": 2.0}, "list_of_orders": [{"order": "spins opposed in none of the U–U pairs at 4.36 Å, all at 7.02 Å and none at 7.30 Å", "energy_meV_per_magnetic_atom": -0.7}, {"order": "spins opposed in none of the U–U pairs at 4.36 Å, all at 7.02 Å and all at 7.30 Å", "energy_meV_per_magnetic_atom": -0.7}, {"order": "spins opposed in none of the U–U pairs at 4.36 Å, half at 7.02 Å and half at 7.30 Å", "energy_meV_per_magnetic_atom": -0.4}, {"order": "spins opposed in none of the U–U pairs at 4.36 Å, none at 7.02 Å and all at 7.30 Å", "energy_meV_per_magnetic_atom": -0.3}, {"order": "parallel spins", "energy_meV_per_magnetic_atom": 0}, {"order": "spins opposed in all of the U–U pairs at 4.36 Å, half at 7.02 Å and half at 7.30 Å", "energy_meV_per_magnetic_atom": 0.2}]}, "ground_state": {"method": "r²SCAN+U", "program": "dft", "energy_above_hull_meV_per_atom": 40}, "notes_on_the_results": {"notes": ["By their coarse meshes of k-points, the list's energies can be several meV off.", "The magnetic order is undecided, since the lowest states are too close to rank with confidence. One of them has opposed spins and no net moment, and the values are for another.", "This is the lowest state found from 11 collinear starts. The list's distances and energies, per U, are from rougher runs with fewer k-points, on the structure relaxed from parallel spins. With the full k-points, and relaxed only where that promised a gain, the best other state lies within 0.1 meV per U of it. In the rougher runs, an opposed order at +0.7 meV per U has a gap in r²SCAN+U that is 0.14 eV wider than parallel spins'. The list leaves out further states, from +0.6 up.", "The electrons with a U may settle in several states, and this is the lowest that a search found in this cell."]}}